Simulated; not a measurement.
{"formula": "K2AgSb", "space_group": "Cmcm", "property": "point defect", "of": {"defect": "Te on Sb's site"}, "method": {"name": "r²SCAN+rVV10 supercell at one k-point, searched from several starting structures in PBEsol, corrected for its size, and set against HSE06's band edges", "program": "VASP 6.6.1, with our DFT code for the band edges and the permittivity, and pydefect 0.10.1 for the correction"}, "notes": ["Charges from +1 to −1 were calculated, in a supercell of 48 atoms whose images lie 10.4 Å apart. There, at one mean-value k-point, away from Γ, VASP relaxed ten defect structures with PBEsol, and then, with r²SCAN+rVV10, the best at each charge that the defect held. A relaxation stops, often at its first step in the second functional, once it is predicted to gain under 4 meV more in the first or 8 meV in the second, and that gain is counted. One that runs out of steps may have up to 50 meV left. The size correction (after Kumagai and Oba) uses a static permittivity of 7.6 to 12.8 by axis.", "Only the nearest neighbours are listed, so longer bonds may be left out.", "The remaining notes are on the crystal's structure and ground state.", "The gap in r²SCAN+rVV10 is typically 20 to 30% too narrow, by our tests."], "values": {"host_band_gap_eV": 1.7, "stable_charges": [1, 0], "transition_levels": [{"charges": "+1/0", "above_valence_band_eV": 1.64, "below_conduction_band_eV": 0.05, "kind": "shallow donor"}], "formation_energy_with_fermi_level_at_valence_band_top_eV": {"+1": 0.06, "0": 1.7, "-1": 3.65}, "formation_energy_with_fermi_level_in_mid_gap_eV": 0.91, "growth_for_these_energies": {"favours_the_defect": "most", "chemical_potentials_from_elements_at_0_K_eV": {"Te": -3.07, "Sb": -1.38}, "in_equilibrium_with": ["elemental Ag", "solid K₂Te from the Materials Project"]}}, "structure": {"cell": {"a": 10.384, "b": 8.283, "c": 6.199}, "sites": [["K", "8g", 0.1719, 0.3526, 0.25], ["Ag", "4a", 0, 0, 0], ["Sb", "4c", 0, 0.7338, 0.25]], "relaxed_in": "r²SCAN+rVV10", "starting_structure": "a measured one from the Crystallography Open Database"}, "ground_state": {"method": "r²SCAN+rVV10", "program": "our DFT code", "energy_above_hull_meV_per_atom": 0, "magnetic_order": "none"}, "notes_on_the_results": {"notes": ["Aligned by the mean electrostatic potential, HSE06's valence-band top lies 0.21 eV below r²SCAN+rVV10's, and its conduction-band bottom 0.11 eV above r²SCAN+rVV10's, whose gap is 1.38 eV with the supercell's settings. These values leave out spin–orbit coupling, which narrows the ground state's gap by 0.03 eV. Unless it is said below, a deep level stays put while those edges move, so its depth changes by that edge's shift.", "The level (+1/0) is shallow: no deeper state of its electron was found by a search that began in PBEsol, and a hydrogen-like model with a calculated band mass of 0.4 free-electron masses binds it by roughly 0.053 eV. No negative state was found to be stable in the gap (though the crossing (+1/−1) lies only 0.10 eV inside the conduction band).", "At a charge of +1, it has 2 Ag at 2.72 Å and 8 K at 3.56 to 3.71 Å, where Sb had 2 Ag at 2.70 Å and 8 K at 3.55 to 3.65 Å.", "At a charge of −1 it or the atoms near it can rearrange, but the best such structure that was found misses being stable by 0.26 eV where it comes nearest: it has 2 Ag at 3.14 to 3.28 Å and 8 K at 3.42 to 3.79 Å, where Sb had 2 Ag at 2.70 Å and 8 K at 3.55 to 3.65 Å, and lies 0.4 Å off the site, and 2 Ag atoms have moved 0.6 to 0.7 Å off their sites.", "The remaining notes are on the crystal's structure and ground state.", "The crystal's relaxation began in space group C222_1 with 8 atoms in the primitive cell, and ended within 0.03 Å of the higher symmetry of space group Cmcm."], "on_the_method": {"known_error": "Twenty donors' levels were 0.15 eV from measured ones on average, but the seven deeper than 0.1 eV were 0.4 off and the worst 1.4; formation energies were 0.5 eV off for Schottky and Frenkel pairs, nearly all in halides, and a like calculation of neutral oxygen vacancies was 0.8 eV off."}}, "run_times": {"this_property": ["Our DFT code, r²SCAN single point, 2 runs (8 atoms): 9 s (36 k-points) and 12 s (144 k-points) on 4 vCPUs (AMD EPYC).", "Our DFT code, r²SCAN single point with band energies, 2 runs (8 atoms, 36 k-points): 9 s (bands at 32 k-points) and 15 s (bands at 67 k-points) on 4 vCPUs (AMD EPYC).", "Our DFT code, HSE06 single point with band energies (8 atoms, 64 k-points, bands at 2 k-points): 79 s on 16 vCPUs (AMD EPYC).", "Our DFT code, r²SCAN single point with band energies (8 atoms, 105 k-points, bands at 4 k-points): 13 s on 4 vCPUs (AMD EPYC).", "Our DFT code, r²SCAN DFPT Γ-point phonons, permittivity and Born charges with their ground state (8 atoms, 72 k-points, 252-point k-mesh for the density and further k-points of its own for the field's response): 79 s on 16 vCPUs (AMD EPYC).", "pydefect, finite-size charge corrections, 9 runs: 1 to 5 s each on 4 vCPUs (AMD EPYC), summing to 26 s.", "Its runs, timed or not, include those on the perfect crystal, and any on an element, but not those behind its hull of competing phases."]}}